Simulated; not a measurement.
{"formula": "SrPbCl4", "space_group": "I4_1/amd", "property": "refractive index and optical absorption", "method": {"name": "r²SCAN+rVV10 by independent particles, moved to HSE06's gap, without excitons, local fields, phonons or spin–orbit coupling", "program": "dft", "known_error": "In our tests on 54 crystals with direct gaps over 1.2 eV, it missed the refractive index measured below the gap by 3% on average, while Abbe numbers were about a quarter too high, and absorption near the edge was often only half the measured."}, "notes": ["The onsets share the error of HSE06's gap. In our tests on ten halides of Tl or Pb, HSE06 without spin–orbit coupling missed the measured gap by 0.3 eV on average, either way.", "In our tests on five halides of Tl or Pb, HSE06's gap with the coupling was 0.4 to 1.0 eV narrower than the measured one.", "Coordinates of k are in the reciprocal axes of the conventional cell.", "The remaining notes are on the crystal's structure and ground state.", "Without spin–orbit coupling, the gap in r²SCAN+rVV10 of a halide of Tl or Pb is typically about 10% too narrow.", "With spin–orbit coupling a gap in r²SCAN+rVV10 is usually too narrow, so it needn't be nearer the real one than the gap without."], "caution": "Some of these results are doubtful; see the notes after them.", "values": {"refractive_index_at_long_wavelengths": 1.91, "electronic_permittivity": 3.65, "refractive_index_at_589_nm": 1.96, "refractive_index_at_589_nm_by_polarisation": {"across c": 1.96, "along c": 1.95}, "birefringence_at_long_wavelengths": 0.003, "birefringence_at_589_nm": 0.004, "abbe_number": 27, "onset_of_direct_absorption_at_1_per_μm_eV": 5.37, "onset_above_band_gap_eV": 0.34, "onset_of_direct_absorption_at_10_per_μm_eV": 5.44, "direct_absorption_at_589_nm_per_μm": 0, "efficiency_of_an_ideal_solar_cell_0.5_μm_thick_by_direct_absorption_percent": 0.0}, "structure": {"origin_choice": 2, "cell": {"a": 6.954, "c": 13.906}, "sites": [["Sr", "4a", 0, 0.75, 0.125], ["Pb", "4b", 0, 0.25, 0.375], ["Cl", "16f", 0.2495, 0, 0]], "relaxed_in": "r²SCAN+rVV10", "starting_structure": "a calculated one from the Alexandria database"}, "ground_state": {"method": "r²SCAN+rVV10", "program": "dft", "energy_above_hull_meV_per_atom": 20, "magnetic_order": "none"}, "notes_on_the_results": {"notes": ["Every transition is moved up by 0.64 eV, which makes the least direct gap 5.37 eV, as in HSE06. The band gap in HSE06 is 5.03 eV, and without phonons nothing is absorbed between the two.", "The transition across r²SCAN+rVV10's least direct gap, at the zone-boundary point k = (0.5, 0, 0.5), is allowed: its Kane energy 2|p|²/m is 1.51 eV, as a mean over polarisations (2.0 across c and 0.51 along c). That is summed over the 3 transitions within about 0.03 eV of the lowest.", "Up to 12 eV, the mean ε₂, smoothed by 0.1 eV, has peaks of 9.2 at 6.3 eV and 4.1 at 10.0 eV.", "Spin–orbit coupling, which is left out, narrows the least direct gap by 0.68 eV, and may move the onsets by as much."]}, "run_times": {"this_property": ["HSE06 single point with band energies (12 atoms, 16 k-points, bands at 3 k-points): 12 s on 16 vCPUs (Intel Xeon).", "r²SCAN+rVV10 single point with independent-particle optics (12 atoms, 75 k-points, 122 bands, k·p interpolation between the k-points): 33 s on 4 vCPUs (AMD EPYC).", "r²SCAN+rVV10 single point with independent-particle optics (12 atoms, 75 k-points, 1 k-point for the optics, 44 empty bands): 19 s on 4 vCPUs (AMD EPYC).", "Together these used 6.7 vCPU-minutes."]}}